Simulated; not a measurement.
{"what": "Modifying a surface, as before an etch: O replaced by 2 F, on α-quartz SiO₂(0001) with 9.7 F per nm²", "coverage": "3 exchanges in the cell, which is 2.1 per nm², or 3/7 for each (1×1) cell of the unreconstructed face", "series": "The coverage changes, through 1, 2, 3, 4 and 6 in the cell.", "method": "Plane-wave PAW DFT in our DFT code, with a smooth cutoff centred on 570 eV, a Γ-centred 2×2 mesh, a dipole correction, and Gaussian smearing of 0.02 eV, extrapolated to zero. Slabs and gases were relaxed in r²SCAN+rVV10. RPBE, rev-vdW-DF2 and HSE06 are single points on the r²SCAN+rVV10 structures and lattice, and of those only rev-vdW-DF2 has dispersion. The cell keeps the untreated lattice, so a modified layer can be strained. Energies have no zero-point, thermal or spin–orbit terms, and none is a barrier. Each slab's energy had a search for lower electronic states, spin-polarised ones included (a lighter one in HSE06). Each gas is the lowest of a few shapes, in each functional's own lowest spin, which needn't be the measured ground state.", "starting_surface": "F₁₄H₁₄O₇₀Si₃₅, over 143.6 Å². The slab was cut from the bulk crystal, with five planes of Si. Its lowest layers are held at the bulk's places, and their cut bonds are capped with OH. Its top was annealed with the learned potential PET-MAD-S 1.6, and r²SCAN+rVV10 then chose among several forms. Its highest filled level lies at its back.", "search": "Basin hopping with short anneals, on the learned potentials PET-MAD-XS and PET-MAD-S (1.6), which have no spin, tried 5,059 structures, with the added atoms on the surface, in its bonds and beneath it. From the lowest, 200 more were tried on another learned potential. The lowest structures from other starting surfaces were also tried here, first on a learned potential. The surface's own atoms could move, but none was added or lost beyond the exchange, which fixes only the net composition. A structure didn't count if a molecule had come off, if two like added atoms had bonded, if one lay among the held atoms, or if it stood over 6 Å above the starting top. DFT calculated 20 of them and relaxed 19, with PET-MAD-S choosing the optimiser's steps. The lowest in this cell needn't be the real surface's form, nor one that it can reach.", "known_errors": "This surface's values haven't been checked against measurements. On elemental metals, r²SCAN+rVV10 overbound 14 measured adatoms by a mean 12% of their bonds (0.41 eV), and RPBE erred by 5%. Against nine measured enthalpies of reactions among main-group gases, the bare electronic energies were off by a mean 2% (0.16 eV) in r²SCAN+rVV10, 8% in RPBE, 5% in rev-vdW-DF2 and 2% in HSE06. Against four of tungsten's fluorides, which also lack spin–orbit coupling, r²SCAN+rVV10 overbound by a mean 7% (0.9 eV). Removal energies haven't been checked against measurements, and aren't etch rates. They can jump by several eV between coverages, with how well the hole heals. Of about 1,600 whose remaining atoms another calculation also reached, a fifth were over 10% lower with the rest in its lowest known form. RPBE's removal energies can be far below the others'. In one test each on Si, TiN and HfO₂, relaxing the slabs in RPBE at its own volume raised them by 1, 5 and 19% (up to 0.65 eV), which closed under a fifth of that difference. A second search, twice as hard and from another seed, ended over 0.05 eV a cell above or below the first in 3 of 78 plain overlayers, and in 33 of 76 rebuilt layers. Those 33 differed by a median 3% of the mean reaction energy (0.04 eV), and four by over 10%. On the same structures and one k-point, VASP differed from our DFT code by a mean 0.7% in both 173 reaction energies (0.01 eV) and 100 removal energies (0.03 eV). Lower structures can still have been missed. A rebuilt layer's shift of levels depends on the structure that its search ended in, which all the methods share. In 76 such layers a second search moved it by a mean 22% (0.24 eV) in r²SCAN+rVV10, and by up to 2 eV, with a change of sign. It moved 78 plain overlayers' shifts by a mean 4%, and seven of those by 0.05 to 0.5 eV.", "lowest_structure_in_r²SCAN+rVV10": "Back bonds broken in the cell, besides those of the atoms that were exchanged: 0. Added atoms that lie beneath a neighbour: 0. Added atoms that lie within the surface, under atoms that they aren't bonded to: 3. Atoms other than H, N, O, S and halogens that lie over 1.2 Å from the starting places that they best match: 2 Si (up to 1.4 Å).", "reaction_energies_eV (negative is downhill)": [{"reaction": "O(surface) + 2 HF(g) → 2 F(surface) + H₂O(g)", "mean_from_the_starting_surface": {"r²SCAN+rVV10": -0.82, "RPBE": -0.65, "rev-vdW-DF2": -0.69, "HSE06": -0.67}, "methods_on_its_sign": "they agree", "mean_from_2_to_3_in_the_cell": {"r²SCAN+rVV10": -0.85, "RPBE": -0.7, "rev-vdW-DF2": -0.73, "HSE06": -0.71}}, {"reaction": "O(surface) + F₂(g) → 2 F(surface) + 1/2 O₂(g)", "mean_from_the_starting_surface": {"r²SCAN+rVV10": -3.96, "RPBE": -3.68, "rev-vdW-DF2": -3.69, "HSE06": -3.87}, "methods_on_its_sign": "they agree"}], "taking_off_an_atom": {"about": "The energy to take one atom of the surface into the gas, alone or with ligands from within 5 Å. PET-MAD-S ranked up to 12 unlike atoms that have enough within that reach, mostly with only their own and the nearest others, and DFT relaxed what the easiest of those left behind. That had no further search, so each value is an upper bound on its reaction's energy in this cell. A lone atom was taken from a modified site. Bonds and moves are net changes, since a like atom can drop into the hole. Only these products were tried.", "from_this_surface": [{"leaves_as": "SiF₄(g)", "its_unpaired_electrons_in_r²SCAN+rVV10": 0, "energy_eV": {"r²SCAN+rVV10": 1.87, "RPBE": 0.66, "rev-vdW-DF2": 1.54, "HSE06": 1.18}, "methods_on_the_sign": "they agree", "bonds_cut": {"Si–O": 1, "Si–F": 1}, "net_bonds_gained_by_the_rest": {"Si–O": 1}, "its_ligands": "It had 3 of its 4 ligands, and took 1 from other atoms.", "atoms_tried": 7, "largest_move_of_the_rest_Å": 2.47}]}, "the_modified_layer": {"about": "All in r²SCAN+rVV10, as means over each group. For the surface's own atoms, two numbers are the values before and after the modification. Bonds are judged by distance. A back bond joins two of the starting surface's atoms, other than H and terminal groups, and counts as broken once it's 25% longer or another atom has gone into it. ICOHP (more negative for a stronger covalent bond, and not a bond energy) and the bond order ICOBI come from our DFT code's own, still provisional projection, and compare only between bonds of the same elements. Bader's charges are left out where their basins are in doubt. Löwdin's depend on the projection, and show only trends.", "added_atoms": [{"atoms": "6 F, bonded to 1 Si", "height_over_those_Å": 0.8, "Bader_charge_e": -0.86, "Löwdin_charge_e": -0.47, "F–Si": {"length_Å": 1.57, "ICOHP_eV": -9.18, "ICOBI": 0.68}}], "lowest_and_highest_added_atom_over_the_starting_top_Å": [-2.74, 0.79], "mean_distance_to_the_nearest_like_added_atom_Å": {"F": 4.39}, "the_surface's_atoms": [{"atoms": "6 Si, bonded to 1 F of the added atoms", "rise_Å": 0.41, "Bader_charge_e": [3.37, 3.39], "change_of_Löwdin_charge_e": 0.07, "back_bonds_an_atom": {"before": 3.0, "kept": 2.0, "lost_in_the_exchange": 1.0}, "kept_back_bonds": {"to": "O", "length_Å": [1.61, 1.602], "ICOHP_eV": [-9.15, -9.28], "ICOBI": [0.76, 0.771]}}], "broken_back_bonds_in_the_cell": 0}, "levels_eV": {"about": "The edges are the highest filled and lowest empty levels on the mesh, from the vacuum over the top face. The whole slab's are often states of its untreated back, so the upper half's take only levels with a third or more of their weight above about the starting slab's middle, and can jump by 1 eV or more as a level crosses that share. They are a thin slab's, which may be surface states, and aren't the bulk's ionisation energy or electron affinity.", "edges": {"r²SCAN+rVV10": {"before": {"whole_slab": [-9.33, -2.79], "upper_half": [-9.57, -2.05]}, "after": {"whole_slab": [-9.36, -2.8], "upper_half": [-9.61, -2.06]}}, "HSE06": {"before": {"whole_slab": [-10.29, -2.57], "upper_half": [-10.51, -1.88]}, "after": {"whole_slab": [-10.32, -2.59], "upper_half": [-10.55, -1.88]}}}, "rise_of_the_vacuum_level_over_the_held_atoms'_potential": {"r²SCAN+rVV10": 0.02, "RPBE": 0.02, "rev-vdW-DF2": 0.02, "HSE06": 0.02}}, "other_structures": {"others_that_r²SCAN+rVV10_relaxed_to_within_0.01_to_0.2_eV_a_cell": 4, "some_with_other_sites_or_bonds (which needn't be the next lowest)": [{"r²SCAN+rVV10_energy_above_this_one_eV_a_cell": 0.15, "added_atoms": "6 F bonded to 1 Si. Broken bonds of the surface's own: 1. New ones: 1."}]}, "structure": {"about": "Relaxed in r²SCAN+rVV10, in Cartesian Å, and without its 63 deepest atoms.", "cell": [[12.878, 0.0, 0.0], [-6.439, 11.153, 0.0], [0.0, 0.0, 29.0]], "added": ["F 7.88 2.98 12.32", "F -2.05 11.09 12.31", "F -1.40 6.20 12.28", "F -5.04 10.12 8.95", "F 8.74 5.43 8.81", "F 5.09 2.25 8.80"], "others": ["F 4.64 7.70 11.50", "F -4.44 10.92 11.50", "F 0.93 4.51 11.49", "F 10.13 1.33 11.48", "F 0.06 9.33 11.47", "F 5.54 2.96 11.38", "F 9.12 6.21 11.38", "Si -2.95 10.62 11.13", "Si -2.29 5.76 11.08", "Si 7.03 2.60 11.07", "F -2.81 9.06 10.96", "F -2.26 4.19 10.95", "F 7.12 1.05 10.84", "F 2.21 2.49 10.67", "F 5.94 5.71 10.65", "F 4.92 10.44 10.65", "F 1.25 7.25 10.64", "Si 5.32 7.09 10.24", "Si 1.62 3.88 10.24", "Si 10.80 0.69 10.22", "Si 0.71 8.66 10.22", "O 7.60 3.34 9.78", "O 3.95 0.17 9.78", "O -1.71 6.37 9.73", "O 6.51 8.03 9.71", "O -0.86 1.59 9.70", "O 2.82 4.79 9.70", "O 1.93 9.55 9.68", "O 4.23 6.89 9.07", "O 0.53 3.70 9.06", "O -0.39 8.52 9.05", "O 9.72 0.53 9.05", "Si -1.38 7.36 8.50", "Si 3.21 5.78 8.49", "Si -0.48 2.58 8.49", "Si 2.28 10.55 8.47", "Si 7.81 4.20 8.46", "Si 6.87 8.97 8.46", "Si 4.14 1.03 8.45", "O 2.77 1.64 7.89", "O -2.71 8.03 7.88", "O 6.44 4.82 7.88", "O -1.80 3.27 7.87", "O 7.40 0.08 7.87", "O 1.90 6.48 7.86", "O 5.55 9.65 7.85", "O -0.66 6.52 7.32", "O 8.53 3.32 7.31", "O 7.62 8.12 7.31", "O 4.84 0.15 7.30", "O 0.23 1.74 7.30", "O 3.91 4.93 7.30", "O 3.00 9.72 7.28", "Si -3.79 7.85 6.70", "Si 0.81 6.26 6.70", "Si 10.00 3.07 6.69", "Si -0.12 11.04 6.69", "Si 1.70 1.47 6.69", "Si 5.37 4.66 6.68", "Si 4.47 9.45 6.67", "O 0.86 4.77 6.09", "O 10.05 1.58 6.09", "O 4.52 7.95 6.08", "O -0.07 9.55 6.08", "O 9.13 6.36 6.08", "O -4.69 11.13 6.08", "O 5.42 3.17 6.07"]}, "run_times": ["r²SCAN+rVV10 relaxation of the starting surface in our DFT code, with other functionals' single points (133 atoms): 378 s on 16 vCPUs (AMD EPYC).", "r²SCAN+rVV10 relaxations of a gas in our DFT code, with other functionals' single points, 5 runs (2 to 5 atoms): 69 to 1,851 s each on 8 vCPUs (AMD EPYC).", "relaxations with the treatment undone, on the learned potential PET-MAD-S (1.6): 195 s on 16 vCPUs (Intel Xeon).", "HSE06 single points in our DFT code, from r²SCAN+rVV10's states (133 atoms): 1,009 s on 32 vCPUs (AMD EPYC 9755).", "basin hopping on the learned potentials PET-MAD-XS and PET-MAD-S (1.6), 2 runs (136 atoms): 1,383 to 2,288 s each on 16 vCPUs (AMD EPYC).", "random changes to structures, with no calculation: 10 s on 4 vCPUs (Intel Xeon).", "relaxations with a learned potential, and not DFT, 2 runs (136 atoms): 1 to 29 s each on one shared H100.", "r²SCAN+rVV10 relaxations of a coverage's candidates in our DFT code, with other functionals' single points (136 atoms): 3,404 s on 16 vCPUs (AMD EPYC).", "r²SCAN+rVV10 relaxations of the surfaces that products leave behind, in our DFT code, with other functionals' single points (131 atoms): 900 s on 16 vCPUs (Intel Xeon).", "HSE06 single points in our DFT code, from r²SCAN+rVV10's states (136 atoms): 61 s on one H100."]}